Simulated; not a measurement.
{"formula": "Y3Ir2AuIn3", "space_group": "P-62m", "property": "electron–phonon coupling and superconductivity", "method": {"name": "Harmonic phonons and their coupling to the electrons by linear response in PBEsol, with spin–orbit coupling, and then the isotropic Eliashberg equations, with an assumed μ* of 0.13, the conventional value (arXiv:cond-mat/9604124), which we take at the phonons' root mean square energy", "program": "dft", "known_error": "In our tests on 11 heavy superconductors it gave 0.4 to 3.4 times the measured transition temperatures, and typically 0.8 times."}, "notes": ["The mesh of phonons stands for a supercell 11 Å wide. The electrons' smearing of 0.4 eV, with which the phonons were calculated, can hide a weak charge-density wave. For the sums over the Fermi surface, the phonons and their coupling were interpolated onto a much denser mesh.", "Our own script gets the gap at 0 K, which is Δ and not 2Δ, from the isotropic transition by Mitrović's fit, the coherence length from that gap, and the penetration depth from λ and the plasma energy, as means over directions for a crystal without defects.", "It's in PBEsol since we don't run r²SCAN's linear response with spin–orbit coupling."], "caution": "Some of these results are doubtful; see the notes after them.", "values": {"electron_phonon_coupling_lambda": 0.52, "lambda_by_the_element_that_moves": {"Y": 0.15, "Ir": 0.14, "Au": 0.07, "In": 0.16}, "three_lowest_branches_share_of_lambda_percent": 23, "most_strongly_coupled_share_of_the_zone_that_gives_half_of_lambda_percent": 45, "superconducting_temperature_K": 1.0, "superconducting_temperature_at_other_mu_star_K": {"0.10": 1.7, "0.16": 0.53}, "superconducting_temperature_anisotropic_K": 1.1, "superconducting_temperature_by_mcmillans_formula_K": 1.1, "superconducting_temperature_by_allen_and_dynes_formula_K": 1.2, "superconducting_gap_meV": 0.15, "gap_spread_percent": 28, "london_penetration_depth_nm": 72, "coherence_length_nm": 310, "sommerfeld_coefficient_with_phonon_enhancement_mJ_per_K2_per_mol_of_formula_units": 25, "states_of_both_spins_at_fermi_level_per_eV_per_atom": 0.77, "plasma_energy_eV": 3.4, "root_mean_square_fermi_speed_1e6_m_per_s": 0.35, "coupling_weighted_logarithmic_mean_phonon_energy_meV": 11, "coupling_weighted_root_mean_square_phonon_energy_meV": 13, "lambda_times_mean_square_phonon_energy_meV2": 92, "phonon_energy_below_which_half_of_lambda_lies_meV": 12, "highest_phonon_energy_meV": 23}, "structure": {"cell": {"a": 7.635, "c": 3.867}, "sites": [["Y", "3f", 0.4092, 0, 0], ["Ir", "2d", "1/3", "2/3", 0.5], ["Au", "1a", 0, 0, 0], ["In", "3g", 0.7315, 0, 0.5]], "relaxed_in": "r²SCAN", "starting_structure": "a calculated one from the Open Quantum Materials Database"}, "ground_state": {"method": "r²SCAN", "program": "dft", "energy_above_hull_meV_per_atom": 23, "magnetic_order": "none"}, "notes_on_the_results": {"notes": ["The values aren't for the structure given, but for the one to which it relaxes again in PBEsol without spin–orbit coupling, where its volume is 2.6% smaller.", "The anisotropic transition temperature is from equations that let the gap vary over the Fermi surface, and follow the density of states away from the Fermi level. At a quarter of that temperature, the middle 90% of the states at the Fermi level have gaps of 0.15 to 0.20 meV, a spread of 28% of their mean.", "With an eighth of the points on the mesh for the Fermi surface, λ comes out within 1%, and the transition within 0.1 K. The full mesh's density of states is within 3% of the converged one. The phonons' own mesh wasn't refined. At q = (0, 0, 0.5) and q = (0.5, 0, 0.5) in the reciprocal axes of the cell that is given, where a distortion would double the primitive cell, the phonons are merely interpolated, so an instability there could be missed."]}, "run_times": {"this_property": ["PBEsol single point, 2 runs (9 atoms): 13 s (54 k-points) and 28 s (637 k-points) on 4 vCPUs (Intel Xeon).", "PBEsol relaxation (9 atoms, 250 k-points, 5 steps): 31 s on 4 vCPUs (Intel Xeon).", "PBEsol relaxation (9 atoms, 637 k-points, 7 steps): 28 s on 16 vCPUs (Intel Xeon).", "PBEsol+SOC DFPT electron–phonon coupling with its ground state, Boltzmann resistivity and Eliashberg equations (9 atoms, 324 k-points, 12-point q-mesh, 6,144-point fine k- and q-mesh): 38 min on 60 vCPUs (Intel Xeon).", "Together these used 38 vCPU-hours."]}}